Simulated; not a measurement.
{"formula": "Mg14ZrMn", "space_group": "Amm2", "property": "orbital make-up of the electronic states", "method": {"name": "r²SCAN, with Löwdin's projections of the states", "program": "our DFT code", "known_error": "In our tests on 61 crystals, our DFT code and VASP agreed within 0.05 eV on a centre and 1 point on a share nine times in ten, but another choice of orbitals often changes a share by 10 to 60% of itself, and typically moves a centre by 0.1 eV, or by 0.3 for an early metal's d and 0.7 for a metal's p."}, "notes": ["Our DFT code projects the states on free atoms' orbitals, made orthogonal by Löwdin's method, and our own script averages over energy, so counts and shares are approximate.", "A shell's centre is the mean energy of the middle 80% of its filled states, over all its element's atoms, and its marks are the means around their 10% and 90% points. Its count includes its share of the bonds, so a formally empty shell has one too.", "Energies are from the Fermi level, and states are counted down to −12 eV, or −17 for Zr 4d. A shell may have gaps between its marks, so its centre is a mean and needn't be a level. Weight in a distant band can pull a mark far out, and the centre too.", "Densities of states are of both spins, and are converged to about 5%, except beside narrow peaks and in dips. Those at the Fermi level are averaged over about 0.1 eV, so beside a steep edge they take in its tail.", "The remaining notes are on the crystal's structure and ground state.", "r²SCAN can give a metal moments that are too large, or that the real one lacks, and can choose the wrong order."], "caution": "Some of these results are doubtful; see the notes after them.", "values": {"filled_shells": {"Zr 4d": {"electrons_per_atom": 3.9, "centre_eV": -1.17, "lower_mark_eV": -3.1, "upper_mark_eV": -0.3}, "Mn 3d": {"electrons_per_atom": 5.5, "centre_eV": -3.57, "lower_mark_eV": -4.0, "upper_mark_eV": -1.8}}, "states_at_the_fermi_level_per_eV_per_atom": 0.4, "mean_states_per_eV_per_atom_in_ranges_from_the_fermi_level": {"−1.5 to 0 eV": 0.48, "−0.3 to 0 eV": 0.38, "0 to 0.3 eV": 0.47, "0 to 1.5 eV": 0.51}, "shares_at_the_fermi_level_percent": {"Zr 4d": 21, "Mn 3d": 7, "the rest": 71}, "states_at_the_fermi_level_per_eV_per_atom_of_its_element": {"Zr 4d": 1.37, "Mn 3d": 0.47}}, "structure": {"cell": {"a": 10.135, "b": 6.259, "c": 11.102}, "sites": [["Mg", "2a", 0, 0, 0.0006], ["Mg", "2a", 0, 0, 0.5], ["Mg", "4c", 0.2481, 0, 0.6642], ["Mg", "4c", 0.2606, 0, 0.1605], ["Mg", "4d", 0, 0.2476, 0.2503], ["Mg", "4e", 0.5, 0.2457, 0.7544], ["Mg", "8f", 0.2541, 0.2506, 0.9164], ["Zr", "2b", 0.5, 0, 0.5046], ["Mn", "2b", 0.5, 0, 0.9949]], "relaxed_in": "r²SCAN", "starting_structure": "a calculated one from the Alexandria database"}, "ground_state": {"method": "r²SCAN", "program": "our DFT code", "energy_above_hull_meV_per_atom": 52, "magnetic_order": "antiferromagnetic"}, "notes_on_the_results": {"notes": ["Within 1.5 eV of the Fermi level the density of states, per eV and atom and averaged over about 0.1 eV, is highest (0.58) at the upper end of that range. Within 1.5 eV of the Fermi level it is lowest (0.37) at −0.10 eV.", "The rest of the states lies in shells that aren't named, such as most elements' outer s, or in no orbital, as between the atoms. At the Fermi level it is so large that the named shells are a poor description. Most metals' empty p shells aren't projected on, so their neighbours' counts and shares take in part of that weight."]}, "run_times": {"this_property": ["Our DFT code, r²SCAN single point with density of states (32 atoms, 6×6×6 k-mesh, 11×11×11 k-mesh for the density of states, spin-polarised): 24 min on 16 vCPUs (Intel Xeon)."]}}